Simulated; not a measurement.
{"property": "binding of a point defect to a dislocation", "host": "GaAs", "host_structure": "zinc-blende", "dislocation": "Frank partial of vacancy type", "burgers_vector": "1/3⟨111⟩, 3.27 Å long", "line": "⟨110⟩", "fault_plane": "{111}", "core": "As core", "form": "a bonding that the learned potential proposed, split or spread over 10 Å", "defect": "interstitial Be", "series": ["Interstitials at the Frank partial of vacancy type (As core) in GaAs, by defect", "Interstitial Be at the dislocations of GaAs, by dislocation"], "definition": "The defect's energy in the perfect crystal less that at its best place found at the core, each over the same cell without it, so that a positive value means attraction. The defect is defined by the atoms added and removed, and may take any shape. The main value has the Fermi level 58% of the way up each method's own gap, which is about as near to the middle as the clean cores stay neutral in both r²SCAN and HSE06, and on each side the charge that HSE06 makes stable there, among those found. The cores' own bands keep their filling.", "cell": "A periodic cell of 616 atoms, 16.0 Å long along the line, has two straight dislocations of opposite sign, joined by a ribbon of intrinsic stacking fault. Each lies 18 Å from the nearest other, and the cell was strained to cancel its mean stress, except along the line. The two cores are chemically unlike, and can carry opposite charges, which shifts each one's electrostatic potential. One dislocation takes the defect.", "method": "Plane-wave PAW DFT in our DFT code, at 0 K, with no vibrations or spin–orbit coupling. Every run has a cutoff of 330 eV (the middle of its fade, and below the program's default for many elements), with our DFT code's larger frozen core for As, and Gaussian smearing of 0.01 eV. r²SCAN relaxed the structures, at its own lattice. The values in HSE06 and a dielectric-dependent r²SCAN hybrid (8.6% exact exchange, which is 1/ε∞ in r²SCAN) are single points on those. Each supercell's energy follows our DFT code's search for lower electronic states, magnetic ones included. The reference is a perfect supercell of 576 atoms with the same length along the line. Forces are under 0.02 eV/Å, at the k-point (¼, ¼, ¼). Charged cells have Kumagai and Oba's correction, with r²SCAN's static permittivity (a mean of 13.7), and the two cells are aligned by the potential at the atoms farthest from the cores. A charge counts only where our own test finds its carriers bound to the defect, and not spread through the cell or along a core. A carrier that only a hybrid's own relaxation would trap is missed.", "search": "At the core the learned potential PET-MAD made 96 relaxations, from unlike hollows and other places and from random leaps. At each charge of the main search another learned potential relaxed 76 starts. In 320 more in all, the interstitial had changed places with a near atom. DFT relaxed 59 structures: the lowest of those, and at other charges its own lowest and some with a bond opened, and some in or beside the form in which the clean core traps a pair of carriers. The perfect crystal was searched likewise, with 14 in DFT.", "known_errors": "This kind of calculation missed its small check against measurements. In Si, r²SCAN binds neutral O 44% and neutral B 90% more strongly than measured, and neutral Au 53% more weakly, though measurements average over sites. A weaker check of sites, mostly against images of nitride alloys, passed with 9 of 10: in eight cases in GaN, AlN and diamond (four from one experiment) r²SCAN puts the solute on the observed side of the core, as its size alone would, and in GaN it picks the dislocation that gathers more Al, but not the one that gathers more Mg. Binding energies in other hosts, and the charge levels, are unchecked. In 15 repeats, a cell with 1.8 times the atoms changed r²SCAN's binding by 0.025 eV (3%) on average, and by up to 0.08 eV (20%) for a charged dopant in GaAs. In 5, a longer line changed it by 0.016 eV (1%) on average. In 29 random cases, two searches from different seeds, one twice as wide and neither with exchanges of atoms, gave main values within 0.05 eV in 25. For a vacancy and an interstitial in SiC they differed by 0.6 and 0.7 eV (19 and 66%). In 6 cases the energy at some charge differed by over 0.1 eV, so the other charges and the levels are less sure. On 67 bindings in 14 semiconductors, r²SCAN in VASP differed by 0.024 eV (2%) on average, and at most by 0.18 eV (43%), for Cu in InP. That leaves out five in which VASP ended in another spin state, and those in which it gave no value. In 58 tests of r²SCAN, PBEsol and RPBE on small cells, these settings gave forces within 0.5% of those at 600 eV with the default cores.", "doubts": ["Some of these results are doubtful; see the notes after them."], "charge": {"at_the_core": 0, "in_the_perfect_crystal": 0}, "binding_energy_eV": {"r²SCAN": 2.52, "HSE06": 2.49}, "by_charge": {"+2": {"r²SCAN at the core": "4 As at 2.22–2.36 Å, 0.0 μB", "r²SCAN in the perfect crystal": "4 As + 6 Ga at 2.41–2.94 Å, 0.0 μB", "binding_eV": {"r²SCAN": 2.42, "HSE06": 2.45}}, "+1": {"r²SCAN at the core": "4 As at 2.22–2.36 Å, 1.0 μB", "r²SCAN in the perfect crystal": "4 As + 6 Ga at 2.40–2.94 Å, 1.0 μB", "binding_eV": {"r²SCAN": 2.77}}, "0": {"r²SCAN at the core": "4 As at 2.22–2.38 Å, 0.0 μB", "r²SCAN in the perfect crystal": "4 As + 1 Ga at 2.22–2.43 Å, 0.0 μB", "binding_eV": {"r²SCAN": 2.52, "HSE06": 2.49}}, "−1": {"r²SCAN at the core": "4 As at 2.22–2.37 Å, 1.0 μB", "r²SCAN in the perfect crystal": "not calculated"}, "−3": {"r²SCAN at the core": "4 As at 2.18–2.33 Å, 1.0 μB, but not stable while the clean core is neutral, so the core itself may hold these carriers", "r²SCAN in the perfect crystal": "not calculated"}}, "by_place": {"about": "r²SCAN's binding at each unlike place that it relaxed, with the charge +2 there and in the perfect crystal. It leaves out 2 where the defect didn't hold that charge or the other dislocation changed, which may be lower.", "columns": ["x from the core's middle (Å)", "y", "the clean site's volume (% over the crystal's)", "nearest atoms", "binding (eV)"], "rows": [[3.6, -0.7, 1.2, "4 As at 2.22–2.36 Å", 2.42], [0.8, -2.9, 5.3, "3 As + 1 Ga at 2.18–2.60 Å", 1.86], [-1.2, 5.8, 0.0, "2 As at 2.06–2.07 Å", 1.74], [1.2, -3.5, 4.7, "4 As at 2.17–2.32 Å", 1.65], [-0.5, -0.2, 9.3, "3 As + 1 Ga at 2.20–2.46 Å", 1.65], [-0.5, 3.2, 3.4, 1.63], [-0.2, 2.7, 2.4, "2 As at 2.06–2.07 Å", 1.38], [0.9, -0.3, 2.6, "3 As at 2.11–2.39 Å", 1.37]]}, "structures_in_r²SCAN": {"about": "Of the main states. Atoms are given in Å from the guest, with z along the line, and at the core y normal to {111}. An interstitial's clean site is the six nearest atoms of the clean cell. A Löwdin charge depends on its basis, and suits only a comparison of the two places.", "clean_core": {"period_ang": 8.02, "in_8.02_ang_of_line": {"rings_of_3_4_5_or_7_atoms": {"5": 7, "7": 7}, "atoms_without_their_four_usual_neighbours": {"As bonded to 1 As and 2 Ga": 1, "As bonded to 1 As and 3 Ga": 5, "As bonded to 3 Ga": 1}}, "shortest_and_longest_bonds_ang": {"Ga–As": [2.4, 2.64], "As–As": [2.52, 2.53]}, "least_and_greatest_bond_angle_deg": [88, 135]}, "at_the_core": {"ang_from_the_core's_middle": 3.7, "side": "the extra half-plane's (compressed)", "clean_site's_Voronoi_volume_percent_over_the_crystal's": 1.2, "electron's_potential_energy_at_the_clean_site_over_the_far_atoms'_eV": 0.29, "nearest_atoms": "4 As at 2.22–2.38 Å", "host_atoms_that_moved_over_0.3_bonds": 8, "Lowdin_charge_e": 1.37, "moment_added_to_the_cell_muB": 0.0, "atoms": ["Be 0.00 0.00 0.00", "As 1.06 -0.68 -1.82", "As 0.01 2.21 0.23", "As 0.98 -0.72 1.96", "As -2.21 -0.52 -0.69", "Ga -2.76 -1.63 1.51", "Ga -1.09 3.03 -1.75", "Ga 1.05 -3.08 -1.78", "Ga 3.38 -0.01 -1.85", "As -3.16 1.61 -1.56", "Ga 2.25 3.19 0.22", "Ga 0.04 0.05 -3.92", "Ga 3.30 -0.02 2.16", "Ga -1.06 3.11 2.22", "Ga 1.02 -3.11 2.26", "Ga -0.07 0.01 4.02"]}, "in_the_perfect_crystal": {"nearest_atoms": "4 As + 1 Ga at 2.22–2.43 Å", "host_atoms_that_moved_over_0.3_bonds": 1, "Lowdin_charge_e": 1.38, "moment_added_to_the_cell_muB": 0.0, "relaxation_volume_from_the_cell's_pressure_ang3": 7.9, "atoms": ["Be 0.00 0.00 0.00", "As 1.05 -0.74 1.81", "Ga -1.12 0.80 -1.95", "As -2.30 -0.77 -0.07", "As -0.04 2.43 -0.07", "As 1.09 -0.77 -2.03", "Ga -0.06 0.04 3.84", "Ga 1.08 -3.19 1.87", "Ga 3.37 0.04 1.87", "Ga -2.38 -3.22 -0.13", "Ga -3.54 0.06 1.88", "Ga 1.08 -3.22 -2.13", "Ga -1.23 3.32 1.88", "Ga 2.25 3.32 -0.13", "Ga 3.40 0.06 -2.13", "Ga -3.64 0.00 -2.11", "Ga -1.21 3.43 -2.11", "Ga 0.00 0.00 -4.21"]}}, "notes_on_the_results": {"doubts": ["Atoms over two bonds from the defect moved by up to 1.2 Å, so the core has shifted or been rebuilt, and the value holds for one defect in each 16 Å of line."]}, "run_times": ["r²SCAN relaxation of the host alone in the dipole's cell, with a search for lower electronic states, in our DFT code (616 atoms): 56 s on one H200.", "a search of a defect's sites and shapes, with the learned potential PET-MAD, 2 runs (576 to 616 atoms): 349 to 605 s each on 16 vCPUs (AMD EPYC, AMD EPYC 9755).", "r²SCAN relaxation of the defect in the dipole's cell, with a search for lower electronic states, in our DFT code, 59 runs (617 atoms): 55 to 152 s each on one H100.", "relaxations with a learned potential, and not DFT, 17 runs (577 to 617 atoms): 7 to 29 s each on one shared H100.", "r²SCAN relaxation of the host after the guest has left, in the dipole's cell, with a search for lower electronic states, in our DFT code, 13 runs (616 atoms): 63 to 120 s each on one H100.", "HSE06 single point of the defect in the dipole's cell, with a search for lower electronic states, in our DFT code, 6 runs (617 atoms): 116 to 137 s each on one H100.", "HSE06 single point of the host alone in the dipole's cell, with a search for lower electronic states, in our DFT code (616 atoms): 108 s on one H200.", "r²SCAN relaxation of carriers that the clean core traps, in the dipole's cell, with a search for lower electronic states, in our DFT code, 2 runs (616 atoms): 76 to 83 s each on one H200.", "HSE06 single point of carriers that the clean core traps, in the dipole's cell, with a search for lower electronic states, in our DFT code (616 atoms): 102 s on one H200.", "r²SCAN relaxation of carriers that the clean core traps, in the dipole's cell, with a search for lower electronic states, in our DFT code, 6 runs (616 atoms): 65 to 167 s each on one H100.", "HSE06 single point of carriers that the clean core traps, in the dipole's cell, with a search for lower electronic states, in our DFT code, 2 runs (616 atoms): 119 to 142 s each on one H100.", "dielectric-dependent r²SCAN hybrid single point of the defect in the dipole's cell, with a search for lower electronic states, in our DFT code (617 atoms): 158 s on one H100.", "dielectric-dependent r²SCAN hybrid single point of the host alone in the dipole's cell, with a search for lower electronic states, in our DFT code (616 atoms): 134 s on one H200.", "r²SCAN relaxation of the host alone in the perfect supercell, with a search for lower electronic states, in our DFT code (576 atoms): 41 s on one H100.", "r²SCAN relaxation of the defect in the perfect supercell, with a search for lower electronic states, in our DFT code, 14 runs (577 atoms): 47 to 456 s each on one H100.", "HSE06 single point of the defect in the perfect supercell, with a search for lower electronic states, in our DFT code, 2 runs (577 atoms): 98 to 101 s each on one H100.", "HSE06 single point of the host alone in the perfect supercell, with a search for lower electronic states, in our DFT code (576 atoms): 87 s on one H200.", "dielectric-dependent r²SCAN hybrid single point of the defect in the perfect supercell, with a search for lower electronic states, in our DFT code (577 atoms): 126 s on one H100.", "dielectric-dependent r²SCAN hybrid single point of the host alone in the perfect supercell, with a search for lower electronic states, in our DFT code (576 atoms): 114 s on one H200."]}